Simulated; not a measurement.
{"formula": "Fe4CoRh", "space_group": "C2/m", "property": "magnetic moments under pressure", "method": {"name": "r²SCAN, from cells of slightly less and more volume with the shape and atoms relaxed, at 0 K", "program": "dft", "known_error": "In our tests of r²SCAN on three strongly magnetic metals, the net moment's fall with pressure was within 12% of the measured one in two of them, but three times too small in YFe₂, and in 29 crystals whose d ln m/d ln V was 1 or more, another meta-GGA found no magnetic order in half, and typically differed by a factor of two in the rest."}, "notes": ["The remaining notes are on the crystal's structure and ground state.", "r²SCAN puts the magnetic metals Cr, Fe and Co too low in energy beside many of their compounds, so one that has been made can seem unstable, most of all where that element is among its competing phases.", "r²SCAN can give a metal moments that are too large, or that the real one lacks, and can choose the wrong order."], "caution": "The crystal's structure or ground state is in some doubt; see the notes after the results.", "values": {"log_moment_slope_with_log_volume": 0.4, "hydrostatic_bulk_modulus_GPa": 196}, "structure": {"cell": {"a": 9.27, "b": 2.886, "c": 5.766, "beta": 107.99}, "sites": [["Fe", "4i", 0.3317, 0, 0.6748], ["Fe", "4i", 0.3343, 0, 0.1585], ["Co", "2a", 0, 0, 0], ["Rh", "2c", 0, 0, 0.5]], "relaxed_in": "r²SCAN", "starting_structure": "a calculated one from the Alexandria database"}, "ground_state": {"method": "r²SCAN", "program": "dft", "energy_above_hull_meV_per_atom": 18, "magnetic_order": "ferromagnetic"}, "notes_on_the_results": {"notes": ["With 2% less and more volume (steps of 0.02 in ln V), and the shape and atoms relaxed, in the same magnetic order, the pressure changes by +4.11 and −3.75 GPa, which is a bulk modulus of 196 GPa. Each 1% of volume changes a by 0.34%, b by 0.30% and c by 0.36%, and the angles too.", "The integral of the spin density's size, which is 2.66 μB per atom, changes by −0.82% when squeezed and by +0.80% when stretched, so d ln m/d ln V is 0.40. The net moment changes by −0.087 and +0.082 μB per formula unit.", "The remaining notes are on the crystal's structure and ground state.", "The ground state leaves out spin–orbit coupling, which is strong on Rh, and can change or remove the moments, and with them the order and any gap."]}, "run_times": {"this_property": ["r²SCAN relaxation in a fixed cell, 7 runs (6 atoms, 1,152 k-points, spin-polarised): from 14 s (1 step) to 54 s (3 steps) on 16 vCPUs, summing to 3.2 min."]}}